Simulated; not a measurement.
{"formula": "LaInIrO6", "space_group": "P-31c", "property": "infrared spectrum", "method": {"name": "r²SCAN, from the harmonic vibrations at Γ and the Born charges, with those charges from Berry phases, and with the electronic permittivity in HSE06", "program": "dft", "known_error": "In our tests of r²SCAN on 200 measured infrared and Raman lines of 41 crystals, half of the frequencies were within 1.6% and nine in ten within 7%, soft ones worst, but no intensity was compared with a measurement; none of those tests was on a magnet."}, "notes": ["In our tests HSE06's electronic permittivity was 5% below the measured one in MnO, and 7 to 25% below PBEsol+U's in four oxides.", "By symmetry, the optical modes are 3A1g + 8Eg, seen in Raman spectra alone; 5A2u + 9Eu, seen in infrared spectra alone; and 4A1u + 5A2g, seen in neither.", "Only a few kinds of bond are examined in naming a mode's motion, so it may also stretch others.", "The magnetic order has less symmetry than the atoms, and the modes are averaged over its domains, so any splitting that it causes is left out.", "The lines are at their harmonic, transverse frequencies. Stability away from Γ wasn't calculated. Intensities are areas, averaged over directions and for a mole of the formula as it's written. A relative one has the largest as 100, and is null where symmetry forbids the line. Brackets give the direction of the field that is absorbed. Only the main shares of the kinetic energy are given.", "The values leave out spin–orbit coupling.", "The remaining notes are on the crystal's structure and ground state.", "The magnetic orders were compared without spin–orbit coupling, which is strong on Ir, and can change which is lowest.", "r²SCAN can choose the wrong magnetic order, or give one to a crystal that really has none."], "caution": "The crystal's structure or ground state is in some doubt; see the notes after the results.", "values": {"infrared_active_lines": 14, "strongest_line_cm-1": 466, "its_intensity_km_per_mol": 3836, "total_intensity_km_per_mol": 11224, "highest_polar_longitudinal_frequency_cm-1": 705, "lines": [{"frequency_cm-1": 72, "symmetry": "Eg", "relative_intensity": null, "raman_active": true, "kinetic_energy": "Ir 46%, In 32%, O 22%"}, {"frequency_cm-1": 82, "symmetry": "A2u (∥ c)", "relative_intensity": 2, "raman_active": false, "kinetic_energy": "O 30%, Ir 28%, In 25%"}, {"frequency_cm-1": 91, "symmetry": "A2g", "relative_intensity": null, "raman_active": false, "kinetic_energy": "Ir 71%, O 23%"}, {"frequency_cm-1": 91, "symmetry": "Eu (⊥ c)", "relative_intensity": 3, "raman_active": false, "kinetic_energy": "La 97%"}, {"frequency_cm-1": 100, "symmetry": "A2g", "relative_intensity": null, "raman_active": false, "kinetic_energy": "In 89%"}, {"frequency_cm-1": 112, "symmetry": "A2u (∥ c)", "relative_intensity": 7, "raman_active": false, "kinetic_energy": "La 46%, In 45%"}, {"frequency_cm-1": 115, "symmetry": "Eu (⊥ c)", "relative_intensity": 12, "raman_active": false, "kinetic_energy": "La 73%"}, {"frequency_cm-1": 163, "symmetry": "Eu (⊥ c)", "relative_intensity": 3, "raman_active": false, "kinetic_energy": "O 74%, In 22%"}, {"frequency_cm-1": 164, "symmetry": "A1u", "relative_intensity": null, "raman_active": false, "kinetic_energy": "La 98%"}, {"frequency_cm-1": 188, "symmetry": "Eg", "relative_intensity": null, "raman_active": true, "kinetic_energy": "O 58%, In 33%"}, {"frequency_cm-1": 227, "symmetry": "Eu (⊥ c)", "relative_intensity": 19, "raman_active": false, "kinetic_energy": "In 44%, O 41%"}, {"frequency_cm-1": 238, "symmetry": "Eg", "relative_intensity": null, "raman_active": true, "kinetic_energy": "O 57%, In 31%"}, {"frequency_cm-1": 239, "symmetry": "A2u (∥ c)", "relative_intensity": 4, "raman_active": false, "kinetic_energy": "O 70%, Ir 19%"}, {"frequency_cm-1": 277, "symmetry": "A2g", "relative_intensity": null, "raman_active": false, "kinetic_energy": "O 83%, Ir 17%"}, {"frequency_cm-1": 287, "symmetry": "Eu (⊥ c)", "relative_intensity": 17, "raman_active": false, "kinetic_energy": "O 75%, Ir 22%"}, {"frequency_cm-1": 293, "symmetry": "A1u", "relative_intensity": null, "raman_active": false, "kinetic_energy": "O 100%"}, {"frequency_cm-1": 297, "symmetry": "Eg", "relative_intensity": null, "raman_active": true, "kinetic_energy": "O 82%, Ir 18%"}, {"frequency_cm-1": 327, "symmetry": "A1g", "relative_intensity": null, "raman_active": true, "kinetic_energy": "O 100%"}, {"frequency_cm-1": 384, "symmetry": "Eu (⊥ c)", "relative_intensity": 17, "raman_active": false, "kinetic_energy": "O 96%"}, {"frequency_cm-1": 395, "symmetry": "Eg", "relative_intensity": null, "raman_active": true, "kinetic_energy": "O 97%"}, {"frequency_cm-1": 430, "symmetry": "A2u (∥ c)", "relative_intensity": 17, "raman_active": false, "kinetic_energy": "O 86%"}, {"frequency_cm-1": 453, "symmetry": "A2g", "relative_intensity": null, "raman_active": false, "kinetic_energy": "O 95%"}, {"frequency_cm-1": 466, "symmetry": "Eu (⊥ c)", "relative_intensity": 100, "raman_active": false, "kinetic_energy": "O 89%"}, {"frequency_cm-1": 478, "symmetry": "Eg", "relative_intensity": null, "raman_active": true, "kinetic_energy": "O 91%"}, {"frequency_cm-1": 523, "symmetry": "Eu (⊥ c)", "relative_intensity": 0, "raman_active": false, "kinetic_energy": "O 99%", "motion": "stretches Ir–O"}, {"frequency_cm-1": 540, "symmetry": "A1u", "relative_intensity": null, "raman_active": false, "kinetic_energy": "O 99%"}, {"frequency_cm-1": 541, "symmetry": "A1g", "relative_intensity": null, "raman_active": true, "kinetic_energy": "O 100%"}, {"frequency_cm-1": 548, "symmetry": "Eg", "relative_intensity": null, "raman_active": true, "kinetic_energy": "O 100%", "motion": "stretches Ir–O"}, {"frequency_cm-1": 551, "symmetry": "Eu (⊥ c)", "relative_intensity": 45, "raman_active": false, "kinetic_energy": "O 95%", "motion": "stretches Ir–O"}, {"frequency_cm-1": 551, "symmetry": "A2u (∥ c)", "relative_intensity": 47, "raman_active": false, "kinetic_energy": "O 89%", "motion": "stretches Ir–O"}, {"frequency_cm-1": 570, "symmetry": "Eg", "relative_intensity": null, "raman_active": true, "kinetic_energy": "O 94%", "motion": "stretches Ir–O"}, {"frequency_cm-1": 701, "symmetry": "A2g", "relative_intensity": null, "raman_active": false, "kinetic_energy": "O 89%", "motion": "stretches Ir–O"}, {"frequency_cm-1": 701, "symmetry": "A1u", "relative_intensity": null, "raman_active": false, "kinetic_energy": "O 99%", "motion": "stretches Ir–O"}, {"frequency_cm-1": 719, "symmetry": "A1g", "relative_intensity": null, "raman_active": true, "kinetic_energy": "O 100%", "motion": "stretches Ir–O"}]}, "structure": {"cell": {"a": 5.408, "c": 10.142}, "sites": [["La", "2b", 0, 0, 0], ["In", "2c", "1/3", "2/3", 0.25], ["Ir", "2d", "2/3", "1/3", 0.25], ["O", "12i", 0.0323, 0.3807, 0.6421]], "relaxed_in": "r²SCAN", "starting_structure": "a calculated one from the Alexandria database"}, "ground_state": {"method": "r²SCAN", "program": "dft", "energy_above_hull_meV_per_atom": 42, "magnetic_order": "antiferromagnetic", "kind_of_order_is_decided_in_this_method": false}, "notes_on_the_results": {"notes": ["The Born charges, as means over directions and each element's atoms, are 5.13 for La, 3.37 for In, 6.94 for Ir and −2.57 for O. A line's dipole needn't follow from the mean Born charges, since their principal values run from 1.24 to 4.44 for In and from −4.53 to −1.15 for O.", "The remaining notes are on the crystal's structure and ground state.", "The magnetic order is undecided, since the states that were compared may fill their orbitals differently.", "Without a U, the gap in r²SCAN of a compound with moments on an open d shell can be several times too narrow."]}, "run_times": {"this_property": ["r²SCAN finite-difference Γ-point phonons with their ground state (36 atoms, 54 k-points, spin-polarised): 26 min on 16 vCPUs (Intel Xeon).", "r²SCAN single point with Berry-phase polarisation, 28 runs (36 atoms, 112 k-points, spin-polarised): 30 s to 3.2 min each on 16 vCPUs (Intel Xeon), summing to 59 min.", "HSE06 single point (36 atoms, 16 k-points, spin-polarised): 98 s on 16 vCPUs (AMD EPYC).", "HSE06 DFPT permittivity and Born charges with their ground state (36 atoms, 16 k-points, further k-points of its own for the field's response, spin-polarised): 21 min on 32 vCPUs (Intel Xeon).", "Together these used 34 vCPU-hours."]}}